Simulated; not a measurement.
{"formula": "ScSiSe3", "space_group": "R-3", "property": "point defect", "of": {"defect": "Se vacancy"}, "method": {"name": "r²SCAN+rVV10 supercell at one k-point, searched from several starting structures in PBEsol, corrected for its size, and set against HSE06's band edges", "program": "VASP 6.6.1, with our DFT code for the band edges and the permittivity, and pydefect 0.10.1 for the correction", "known_error": "Seven anion vacancies' levels were 0.6 eV from measured ones on average; formation energies were 0.5 eV off for Schottky and Frenkel pairs, nearly all in halides, and a like calculation of neutral oxygen vacancies was 0.8 eV off."}, "notes": ["Charges from +2 to −2 were calculated, in a supercell of 50 atoms whose images lie 10.0 Å apart. There, at one mean-value k-point, away from Γ, VASP relaxed eleven defect structures with PBEsol, and then, with r²SCAN+rVV10, the best at each charge that the defect held. A relaxation stops, often at its first step in the second functional, once it is predicted to gain under 4 meV more in the first or 8 meV in the second, and that gain is counted. One that runs out of steps may have up to 50 meV left. The size correction (after Kumagai and Oba) uses a static permittivity of 5.7 to 14.7 by axis.", "The remaining notes are on the crystal's structure and ground state.", "The gap in r²SCAN+rVV10 is typically 20 to 30% too narrow, by our tests."], "caution": "Some of these results are doubtful; see the notes after them.", "structure": {"cell": {"a": 6.492, "c": 19.977}, "sites": [["Sc", "6c", 0, 0, 0.1664], ["Si", "6c", 0, 0, 0.4437], ["Se", "18f", -0.0004, 0.34, 0.5857]], "relaxed_in": "r²SCAN+rVV10", "starting_structure": "a guess, made by putting other elements into another crystal's structure, and relaxing or resizing it with learned potentials"}, "values": {"host_band_gap_eV": 2.03, "stable_charges": [2, 1, 0], "transition_levels": [{"charges": "+2/+1", "above_valence_band_eV": 0.91, "below_conduction_band_eV": 1.13}, {"charges": "+1/0", "above_valence_band_eV": 0.91, "below_conduction_band_eV": 1.13}], "formation_energy_with_fermi_level_at_valence_band_top_eV": {"+2": 0.59, "+1": 1.49, "0": 2.4}, "formation_energy_with_fermi_level_in_mid_gap_eV": 2.4, "growth_for_these_energies": {"favours_the_defect": "most", "chemical_potentials_from_elements_at_0_K_eV": {"Se": -0.76}, "in_equilibrium_with": ["elemental Si", "solid Sc₂Se₃ from the Materials Project"]}, "opposite_growth": {"chemical_potentials_from_elements_at_0_K_eV": {"Se": -0.74}, "in_equilibrium_with": ["solid Sc₂Se₃ from the Materials Project", "solid SiSe₂ (structure by analogy)"], "adds_to_formation_energy_eV": 0.02}, "unpaired_electrons": {"+2": 0, "+1": 1, "0": 0}, "capture_of_a_carrier": {"charge_before": 1, "captures": "electron", "zero_phonon_line_eV": 1.13, "relaxation_energy_eV": 0.66, "mean_phonon_energy_meV": 27, "huang_rhys_factor": 24.7, "classical_barrier_to_nonradiative_capture_eV": 0.08, "emission_peak_if_radiative_eV": 0.46, "emission_width_at_300_K_eV": 0.46}}, "ground_state": {"method": "r²SCAN+rVV10", "program": "our DFT code", "energy_above_hull_meV_per_atom": 0, "magnetic_order": "none"}, "notes_on_the_results": {"notes": ["Aligned by the mean electrostatic potential, HSE06's valence-band top lies 0.28 eV below r²SCAN+rVV10's, and its conduction-band bottom 0.29 eV above r²SCAN+rVV10's, whose gap is 1.47 eV with the supercell's settings. Unless it is said below, a deep level stays put while those edges move, so its depth changes by that edge's shift.", "At a charge of 0, its nearest Si (at first 2.29 Å away) moves about 0.45 Å inwards, and its 2 nearest Sc (at first 2.74 Å away) move about 0.15 Å outwards. At a charge of +1, with one unpaired electron and 46% of the atoms' spin on one Si, its nearest Si (at first 2.29 Å away) moves by under 0.05 Å on average, and its 2 nearest Sc (at first 2.74 Å away) move about 0.3 Å outwards. At a charge of +2, its nearest Si (at first 2.29 Å away) moves about 0.8 Å outwards, and its 2 nearest Sc (at first 2.74 Å away) move about 0.35 Å outwards, and one Se and one Si have formed a bond of 2.56 Å.", "At a charge of +1 the defect can capture an electron from the conduction-band bottom, which frees 1.13 eV. The atoms then move, by 4.0 amu^½ Å in mass-weighted distance, and give 0.66 eV to phonons, so the emission peaks at 0.46 eV. Of that relaxation, 0.08 eV is the correction for the cell's size, mostly for the ions' polarisation beyond it. The motion and its forces are only those within the cell. By the forces that set off that motion, the phonons' mean energy is 27 meV, and so the Huang–Rhys factor is 25. That makes the band 0.31 eV wide at half its height in the cold, and 0.46 eV at 300 K. The two states' parabolas cross 0.08 eV up, which is the classical barrier to capture without light. Any error in HSE06's gap passes into these energies. Stiff modes rule the phonons' mean energy, so the Huang–Rhys factor is a lower bound. In our tests in GaN, this method's emission peaks were 0.15 to 0.9 eV too low.", "The charge +1 is stable by only 0.01 eV, which is within this method's error, so it may not be stable at all."]}, "run_times": {"this_property": ["Our DFT code, r²SCAN single point, 2 runs (10 atoms): 7 s (50 k-points) and 13 s (196 k-points) on 4 vCPUs (AMD EPYC).", "Our DFT code, r²SCAN single point with band energies, 4 runs (10 atoms): from 7 s (98 k-points, bands at 4 k-points) to 16 s (50 k-points, bands at 65 k-points) on 4 vCPUs (AMD EPYC), summing to 48 s.", "Our DFT code, HSE06 single point with band energies (10 atoms, 81 k-points, bands at 3 k-points): 13 min on 16 vCPUs (AMD EPYC).", "Our DFT code, r²SCAN DFPT Γ-point phonons, permittivity and Born charges with their ground state (10 atoms, 81 k-points, further k-points of its own for the field's response): 57 s on 16 vCPUs (AMD EPYC).", "pydefect, finite-size charge corrections, 12 runs: 2 to 3 s each on 4 vCPUs, summing to 28 s.", "Its runs, timed or not, include those on the perfect crystal, and any on an element, but not those behind its hull of competing phases."]}}